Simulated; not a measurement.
{"formula": "Ti4C2BiAs", "space_group": "P-6m2", "property": "optical response and colour of a metal", "method": {"name": "r²SCAN", "program": "dft", "known_error": "In our tests on 21 metals, its reflectance near 633 nm missed the measured one by 4 percentage points in the median, but by 19 to 28 in copper, TiN and AuAl₂, and in an earlier test by 38 in VN."}, "notes": ["The spectrum is that of independent particles, without local fields or spin–orbit coupling. The free electrons' damping isn't calculated, but taken as 0.1 eV. The transitions between bands are smeared by 0.1 eV, and their lifetimes, which would smooth peaks and dips, are left out.", "A reflectance is a flat surface's at normal incidence, and the colour is that of its mirror reflection in daylight. They and ε are means over polarisations. The film is free-standing and has that mean ε, and the sunlight is AM1.5G. The sphere is far smaller than the wavelength, and a value for a range is a mean over photon energy. The dip is the lowest clear local minimum from 390 to 750 nm, and its place is only rough.", "The lowest plasmon is taken as the first energy at which ε₁ rises through zero with an ε₂ under 2, or under 5 if that zero is sharp. The strongest peak of energy loss can lie far higher. Over 8 eV ε₁ often grazes zero, so the plasmon can be many eV wide, and another zero could have counted. Its energy hasn't been tested against measurement."], "values": {"unscreened_plasma_energy_of_free_electrons_eV": 3.88, "least_unscreened_plasma_energy_over_polarisations_eV": 2.03, "polarisation_of_plasmon_and_onset": "across c", "lowest_plasmon_eV": 19.49, "interband_onset_eV": null, "reflectance_percent": {"450 nm": 43, "550 nm": 46, "633 nm": 52, "650 nm": 52}, "permittivity_at_633_nm": {"ε1": -0.09, "ε2": 18}, "dip_in_reflectance": {"wavelength_nm": 410, "reflectance_percent": 42}, "interband_ε2": {"0.5 eV": 67, "0.75 eV": 51, "1 eV": 48, "1.25 eV": 31, "1.5 eV": 18, "2 eV": 17, "3 eV": 13, "5 eV": 13}, "plasmonic_quality_−ε1/ε2_at_633_nm": 0.01, "colour_CIELAB": {"L*": 74, "a*": 4, "b*": 4, "C*": 6}, "sunlight_absorbed_by_an_opaque_piece_percent": 43, "daylight_through_a_10_nm_film_percent": 31, "width_of_hyperbolic_range_eV": 0.0, "absorption_of_a_small_sphere_in_water_um2_per_um3": {"400 to 700 nm": 15, "700 to 1350 nm": 5.6}, "mean_interband_ε2_from_800_to_2500_nm": 42}, "structure": {"cell": {"a": 3.248, "c": 12.745}, "sites": [["Ti", "2g", 0, 0, 0.3575], ["Ti", "2h", "1/3", "2/3", 0.1858], ["C", "2i", "2/3", "1/3", 0.2678], ["Bi", "1a", 0, 0, 0], ["As", "1d", "1/3", "2/3", 0.5]], "relaxed_in": "r²SCAN", "starting_structure": "a calculated one from the Open Quantum Materials Database"}, "ground_state": {"method": "r²SCAN", "program": "dft", "energy_above_hull_meV_per_atom": 88, "magnetic_order": "none"}, "notes_on_the_results": {"notes": ["The free electrons' plasma energy is 3.88 eV (4.5 across c and 2.0 along c). The plasmon is given for light polarised across c, where the crystal conducts best. That polarisation's ε₁ first rises through zero at 2.20 eV, but with an ε₂ of 14 that is too damped to count as a plasmon. The lowest zero that is sharp, or has little loss, is the plasmon at 19.49 eV.", "Up to 8 eV, the mean ε₂ of the transitions between bands has a local peak of 16 at 3.3 eV. For light polarised across c, the ε₂ of the transitions between bands is already over 1 at 0.3 eV, the lowest energy that is looked at, so no onset is given. A clear window, in which it stays under 1 just above the plasmon, is looked for only where the plasmon lies under 5 eV.", "At 633 nm, by axis, ε is −0.78 + 17i across c and 1.3 + 19i along c.", "The absorption of a small sphere of it in water has no strong, clear peak between 0.5 and 5 eV, but rises to 43 μm² per μm³ by 5 eV. The sphere's plasmon needs ε₁ near −3.5 and a small ε₂.", "From 3.44 eV to 5.07 eV, ε₁ is negative for one polarisation and positive for another, and that is the widest of several such stretches. But to count as hyperbolic it has to be larger in size than ε₂ in both, and no such range is 0.05 eV wide. Within that stretch it comes nearest at 4.90 eV, where ε is −2.5 + 11i across c and 3.5 + 15i along c."]}, "run_times": {"this_property": ["r²SCAN single point with independent-particle optics (8 atoms, 676 k-points, 102 bands, k·p interpolation between the k-points): 74 s on 4 vCPUs (Intel Xeon)."]}}